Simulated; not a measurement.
{"material": "amorphous Hf₀.₈Si₀.₂O₂ on InGaAs₂", "family": "amorphous insulators on silicon, germanium and other cubic channels", "design": {"channel": "InGaAs2", "host": "Hf", "guest": "Si", "share": 0.2, "nitrogen": 0}, "what": "band alignment of amorphous Hf₀.₈Si₀.₂O₂ and InGaAs₂(001), as the mean of 10 stacks", "method": "A stack is periodic, with two abrupt interfaces on InGaAs₂(001), and has no native oxide, interlayer, hydrogen or fixed charge. Both of the channel's faces end in Ga and In. The insulator has just enough extra anions to take the electrons of the faces' cut bonds. The channel is an unstrained, ordered cell of eight atoms, and not a random alloy. The insulator was melted and quenched between the faces by the learned potential PET-MAD, with every mass set to 25 u, under restraints that keep the channel whole, its back bonds free of anions, the anions apart and the film unpolarised. Then r²SCAN relaxed it for up to about eight steps at one k-point, with the channel's inner planes held, and lined up the two sides by the potentials at their atoms. The insulator's edges are medians over 6 cells of the glass alone, which PET-MAD quenched and r²SCAN relaxed. They are from PBE0 with 1/ε∞ of exact exchange, in one snapshot of PET-MAD's zero-point and 300 K vibrations. The channel's edges are HSE06's at r²SCAN's lattice, with the valence edge raised as spin–orbit coupling raises r²SCAN's. The code is our DFT code, but for the channel's lattice and spin–orbit shift and the glass's ε∞, which are VASP's. The optical permittivity is from r²SCAN in VASP.", "check_against_measurements": {"summary": "This method failed its check, against internal photoemission from one group on 12 channels and photoemission from seven groups on silicon. Between channels, a change in the insulator's conduction edge over the channel's valence edge was 0.68 eV off (root mean square), where 0.5 was allowed and predicting no change gives 0.70. A change of insulator was 0.69 eV off for electrons, against 0.64, and 0.87 for holes, against 0.92. Without silica, both were about twice as far off as predicting no change. Against internal photoemission, the conduction edges of insulators other than silica lay 0.5 eV too low on silicon, on average, and 0.5 eV too high on germanium. Barriers for holes were 0.7 eV too high on average, and Al₂O₃'s and HfO₂'s on silicon 0.9 to 2.3 eV too high. Nine of the alloy channels weren't compared, SiGe among them. The channel's gap, which the barrier for electrons subtracts, is unchecked, as are the density, the permittivity and the bonds.", "properties": {}}, "caveats": ["The potential feels no long-range field, and it sets where the ions near the interface end up, and so the interface's dipole. Melting eight pairs again in r²SCAN moved their mean barriers by up to 0.7 eV, and the standard errors leave that out.", "A stack has a gap if r²SCAN gives it over 0.3 eV at its one k-point. The others are averaged in, and the mean is unsound if they are the majority.", "By our own rule, a cell is partly crystallised if its cations' strongest Bragg peak is over half a perfect crystal's. Glassy ones have 0.15 to 0.4 of it, and some lie between.", "The hybrid's gaps of these glasses can miss those of real films by about 2 eV either way. Silica's is 9.9 eV against a measured 8.9 (Afanas'ev and Stesmans, 2000)."], "against_photoemission": "This very pair wasn't compared. In the check's HfO₂ on InGaAs₂, the insulator's conduction edge over the channel's valence edge is within 0.1 eV of one group's measured value, and the barrier for holes is 0.55 eV above what follows from that group's gap of the insulator. This design may miss by another amount.", "percent_of_stacks_with_a_gap": 100.0, "channel_gap_ev": 0.52, "values": {"electron_barrier_ev": 3.099, "hole_barrier_ev": 2.979, "insulator_gap_ev": 6.599, "density_g_cm3": 7.285, "optical_permittivity": 3.51}, "standard_errors_of_sampling": {"electron_barrier_ev": 0.104, "hole_barrier_ev": 0.101, "insulator_gap_ev": 0.103, "density_g_cm3": 0.145, "optical_permittivity": 0.075}, "standard_deviation_between_stacks_ev": 0.231, "with_the_glass_edges_from": {"r2scan": {"electron_barrier_ev": 2.324, "hole_barrier_ev": 1.823}, "hse06": {"electron_barrier_ev": 2.722, "hole_barrier_ev": 2.541}, "dielectric_dependent_pbe0_at_rest": {"electron_barrier_ev": 3.192, "hole_barrier_ev": 3.205}}, "partly_crystallised_but_counted_with_the_rest": {"stacks": "0 of 10", "cells_of_the_glass": "0 of 6"}, "definitions": "The barrier for holes is the channel's valence edge less the insulator's, and that for electrons is the insulator's conduction edge less the channel's. By our own rule, the glass's valence edge passes over one filled level for every 20 anions, which in oxides usually puts it 0.2 to 0.7 eV under the highest, and with nitrogen can put it further. Its conduction edge passes over up to as many empty levels that are spread over fewer than ten atoms.", "run_times": ["r²SCAN and HSE06 on the channel's crystal in our DFT code (8 atoms): 279 s on 16 vCPUs (AMD EPYC).", "melt, quench and vibrations of the glass with PET-MAD, 6 runs (105 atoms): 2,193 to 2,435 s each on 4 vCPUs (AMD EPYC).", "r²SCAN relaxation of the glass in our DFT code, 6 runs (105 atoms): 224 to 977 s each on 16 vCPUs (AMD EPYC, Intel Xeon).", "levels of the glass in our DFT code, once with HSE06 and twice with dielectric-dependent PBE0, 6 runs (105 atoms): 405 to 776 s each on 16 vCPUs (AMD EPYC, Intel Xeon).", "melt and quench of the insulator on the channel with PET-MAD, 10 runs (235 atoms): 498 to 1,116 s each on 16 vCPUs (AMD EPYC, Intel Xeon).", "r²SCAN relaxation of the stack in our DFT code, 10 runs (235 atoms): 388 to 716 s each on 16 vCPUs (Intel Xeon)."]}